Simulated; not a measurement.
{"formula": "NaSc4F12", "space_group": "I4/mmm", "property": "plasma frequency and Fermi velocity", "method": {"name": "r²SCAN", "program": "The DFT code and BoltzTraP2 26.3.1", "known_error": "In our tests on 28 metals, its plasma frequencies missed the measured ones by 13% in the median and were mostly too high, most of all in the magnets Fe and FeSn, at 1.7 and 2.6 times the measured."}, "notes": ["BoltzTraP2 interpolated the bands from 3610 irreducible k-points. The sums over the Fermi surface are at 300 K, without spin–orbit coupling. The plasma frequency is Drude's, unscreened. All electrons are taken to have one mean free path λ, which isn't calculated. Correlations that make electrons heavier are left out.", "These are the figures of the magnetic order that is given, and can change much with that order.", "The remaining notes are on the crystal's structure and ground state.", "Without a U, r²SCAN can turn an insulating oxide or halide with moments into a metal.", "r²SCAN can give a metal moments that are too large, or that the real one lacks, and can choose the wrong order."], "caution": "The crystal's structure or ground state is in some doubt; see the notes after the results.", "values": {"plasma_frequency_eV": 1.16, "rms_fermi_velocity_1e5_m_per_s": 1.65, "resistivity_times_mean_free_path_1e-16_ohm_m2": 65.4, "lowest_plasma_frequency_eV": 0.45, "highest_plasma_frequency_eV": 1.38, "resistivity_times_mean_free_path_along_best_axis_1e-16_ohm_m2": 48.1, "resistivity_times_mean_free_path_along_worst_axis_1e-16_ohm_m2": 235, "spin_polarisation_of_current_percent": 100}, "structure": {"cell": {"a": 8.039, "c": 7.874}, "sites": [["Na", "2a", 0, 0, 0], ["Sc", "8f", 0.25, 0.25, 0.25], ["F", "8h", 0.2931, 0.2931, 0], ["F", "16n", 0, 0.2435, 0.1944]], "relaxed_in": "r²SCAN", "starting_structure": "a calculated one from the Alexandria database"}, "ground_state": {"method": "r²SCAN", "program": "dft", "energy_above_hull_meV_per_atom": 39, "magnetic_order": "ferromagnetic", "kind_of_order_is_decided_in_this_method": false}, "notes_on_the_results": {"notes": ["The plasma frequency is 1.38 eV in the ab plane and 0.45 along c, with a root mean square of 1.16.", "The resistivity times λ is 48.1 × 10⁻¹⁶ Ω m² in the ab plane and 235 along c, with a harmonic mean of 65.4.", "The mean plasma frequency is 1.16 eV for the majority spin and 0.01 eV for the minority spin, which add in squares. In these sums the two spins have 0.28 and 0.00 states per eV and atom. With one relaxation time, the current's spin polarisation is 100%, in favour of the majority spin.", "The remaining notes are on the crystal's structure and ground state.", "The magnetic order is undecided, since the lowest states are too close to rank with confidence.", "The ground state's Fermi level lies about 0.4 eV above a gap of about 7.2 eV, with 1 electron between them for every 17 atoms."]}, "run_times": {"this_property": ["r²SCAN single point with band energies, 12 runs (17 atoms, 360 k-points, spin-polarised): from 16 s (bands at 195 k-points) to 2.9 min (bands at 1,269 k-points) on 16 vCPUs, summing to 14 min.", "BoltzTraP2, band interpolation and Boltzmann transport, 5 runs (17 atoms, 11 bands): from 5 s (36 irreducible k-points) to 21 s (1,269 irreducible k-points) on 4 vCPUs (AMD EPYC), summing to 46 s.", "BoltzTraP2, band interpolation and Boltzmann transport (17 atoms, 11 bands, 3,610 irreducible k-points): 73 s on 32 vCPUs (AMD EPYC).", "Together these used 4.5 vCPU-hours."]}}